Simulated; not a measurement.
{"material": "amorphous Si₂₃As₁₈Se₄₁Te₁₈", "nominal_atomic_percent": {"As": 18.0, "Se": 41.0, "Si": 23.0, "Te": 18.0}, "how_its_cells_were_made": "A learned potential (a NEP) cooled 6 melts of about 100 atoms (starting temperature 1200 K) at 0.7 K/ps, under 0.3 GPa, and another, PET-MAD, annealed them. VASP, in r²SCAN+rVV10 without spin, then relaxed each glass's atoms and volume at 0 K. The melts were cooled under a load, which was chosen to bring six trial glasses near their measured densities. So fast a quench leaves more disorder than a real glass has, and the composition may really crystallise or unmix.", "cells": 6, "density": {"method": "The volume that VASP's r²SCAN+rVV10 gave after the learned potential's quench.", "known_error": "It was about 4% under the measured density in 32 chalcogenide glasses and films.", "g_per_cm3": 3.97}, "thermal_conductivity": {"method": "Calculated by the harmonic theory of Allen and Feldman, in r²SCAN+rVV10 without spin, by our plane-wave PAW DFT code. That relaxed each cell's atoms again at its volume, to 0.003 eV/Å, and found its force constants by perturbation theory, at 300 eV and Γ. They were interpolated to 4×4×4 wavevectors, with the long-ranged forces of the Born charges. A mode's diffusivity sums its couplings to the others by the heat flux, and we gave that sum's delta function a Gaussian's standard deviation of 0.44 to 0.45 meV, which is four spacings of the lower half of the modes. The modes have Bose–Einstein statistics, and the structure is frozen at every temperature. Anharmonicity, the long free paths of sound waves, any electrons' heat and a film's interfaces are left out.", "known_error": "It usually reads low, and it failed its check on changes. For about 35 chalcogenide glasses and films at room temperature, it gave a median of about 0.75 of the measured value, and 0.6 to 1.15 for eight in ten. Most bulk selenides read about 0.7, as did Ge₂Sb₂Te₅, the best-measured film, while one laboratory's films and two Te-rich glasses mostly read high. It followed the changes among bulk Ge–Ga–Se glasses, but among like tellurides it did worse than assuming none. Other temperatures are unchecked, and many such glasses soften or crystallise below 600 K.", "numerical_tests": "In tests on about ten chalcogenide cells, another k-point moved the value at 300 K by up to 4%, and the recommended 500 eV by about 1% at most. Leaving out the Born charges' forces lowered it by 2 to 6%. VASP's force constants, with our own sum, gave 7% more in one cell. Twice the atoms moved GeSe₂'s by −1 ± 3%.", "at_300_k_w_per_m_k": 0.13, "its_standard_error_over_the_cells": 0.0005, "by_cell_at_300_k_w_per_m_k": {"1": 0.129, "2": 0.129, "3": 0.13, "4": 0.133, "5": 0.13, "6": 0.131}, "thermal_diffusivity_at_300_k_mm2_per_s": 0.109, "by_temperature_w_per_m_k": {"100 K": 0.114, "150 K": 0.122, "200 K": 0.126, "250 K": 0.129, "300 K": 0.13, "400 K": 0.132, "500 K": 0.133, "600 K": 0.134}}, "minimum_thermal_conductivity": {"method": "Cahill and Pohl's formula, for comparison, with the speeds of sound from Voigt's averages of VASP's r²SCAN+rVV10 elastic constants. For those a learned potential proposed how the ions follow a strain.", "known_error": "It reads high. For about 35 chalcogenides, the value at 300 K was a median 1.3 times the measured one, and 1.1 to 2.1 for eight in ten. Such cells' Young's moduli average about 14% under the measured ones, so the speeds are probably a little low.", "longitudinal_and_transverse_speeds_km_per_s": [2.27, 1.22], "at_300_k_w_per_m_k": 0.26, "at_high_temperature_w_per_m_k": 0.26}, "thermodynamics": {"method": "Our harmonic sums over the same r²SCAN+rVV10 modes of our DFT code, at constant volume.", "known_error": "They weren't checked against measurements. They leave out anharmonicity, expansion, the glass transition and the configurational entropy.", "heat_capacity_j_per_g_k": {"100 K": 0.206, "150 K": 0.25, "200 K": 0.276, "250 K": 0.293, "300 K": 0.303, "400 K": 0.314, "500 K": 0.32, "600 K": 0.323}, "vibrational_entropy_at_300_k_j_per_k_and_mole_of_atoms": 38.0, "zero_point_energy_mev_per_atom": 33.8}, "vibrations": {"method": "Our sums over the same harmonic r²SCAN+rVV10 modes and Allen–Feldman diffusivities of our DFT code, with the cells pooled. A participation ratio is 1 where all atoms share a mode's energy equally.", "known_error": "They weren't checked against measurements. In four cells of various glasses, VASP's wavenumbers agreed within about 5 cm⁻¹ (root mean square). So small a cell describes the lowest band poorly, and overstates a localised mode's participation ratio.", "columns": ["per cent of the modes", "their mean diffusivity in mm²/s", "per cent of the conductivity at 300 K", "their mean participation ratio at Γ", "per cent of the infrared intensity at Γ, by the Born charges of every cell"], "by_wavenumber_per_cm": {"0 to 50": [15.3, 0.291, 44.8, 0.35, 0.8], "50 to 100": [22.6, 0.149, 33.6, 0.37, 2.3], "100 to 150": [16.2, 0.075, 11.8, 0.31, 2.6], "150 to 200": [8.9, 0.018, 1.5, 0.12, 2.9], "200 to 250": [12.2, 0.011, 1.2, 0.08, 6.7], "250 to 300": [2.4, 0.003, 0.1, 0.04, 1.5], "300 to 350": [3.0, 0.012, 0.3, 0.04, 10.1], "350 to 400": [7.0, 0.067, 3.6, 0.09, 45.5], "400 to 450": [7.5, 0.042, 2.3, 0.1, 19.7], "450 to 500": [4.5, 0.021, 0.6, 0.08, 7.5], "500 to 550": [0.4, 0.002, 0.0, 0.03, 0.5]}}, "dielectric_response": {"method": "Perturbation theory in r²SCAN+rVV10 by our DFT code, on one shifted k-point, with the ions' part from the harmonic modes at Γ. One soft mode can dominate that part in a cell, so these are medians over every cell.", "known_error": "These weren't checked against measurements, and defect levels in a quenched cell's gap can inflate them. In 99 chalcogenide cells the electronic constant was a median 6% above that of a method in VASP, and the static one 9%. In cells 1 and 2, the program warned that the k-points may be too few for this response.", "electronic_dielectric_constant": 6.87, "static_dielectric_constant": 9.16, "mean_born_charges_e": {"As": 0.53, "Se": -1.26, "Si": 2.18, "Te": -0.44}}, "run_times": ["r²SCAN+rVV10 relaxation, perturbation theory with a field and Allen–Feldman sums in our DFT code, 6 runs (100 atoms): 898 to 1,054 s each on 16 vCPUs (AMD EPYC)."]}